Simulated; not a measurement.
{"formula": "NaSr2SbBr8", "space_group": "P2/m", "property": "effective masses", "method": {"name": "r²SCAN+rVV10 without spin–orbit coupling or phonons, as the bare bands' conductivity masses, averaged over each edge's carriers at 300 K", "program": "The DFT code and BoltzTraP2 26.3.1", "known_error": "In our tests against HSE06 with spin–orbit coupling, r²SCAN's mean masses were 8% off for the electrons of 12 semiconductors and 13% off for the holes of nine, which were mostly too light."}, "notes": ["A carrier's mass is the harmonic mean over directions.", "The distance to the next band is the least at one k-point, among the states within 0.1 eV of the edge.", "Spin–orbit coupling on its heavy atoms can change the masses markedly.", "Values are capped at 50 mₑ. A heavier mass is only rough, and the interpolation's noise can make it far too light.", "Coordinates of k are in the reciprocal axes of the conventional cell.", "The remaining notes are on the crystal's structure and ground state.", "The gap of a halide in r²SCAN+rVV10 is typically 25 to 35% too narrow, by our tests.", "With spin–orbit coupling a gap in r²SCAN+rVV10 is usually too narrow, so it needn't be nearer the real one than the gap without."], "values": {"electron_mass_mₑ": 0.96, "electron_masses_by_direction_mₑ": {"along [101]": 0.34, "at 2° from [10−1]": 6.2, "along b": "over 50"}, "electron_density_of_states_mass_mₑ": 2.7, "effective_density_of_conduction_states_at_300_K_per_cm3": 1.1e+20, "conduction_bottom_at": "zone-boundary point k = (0.5, 0.5, 0)", "distance_to_the_next_conduction_band_eV": 0.24, "hole_mass_mₑ": 1.5, "hole_masses_by_direction_mₑ": {"at 11° from the normal to the ab plane": 0.83, "at 11° from a": 2.0, "along b": 3.0}, "hole_density_of_states_mass_mₑ": 1.5, "effective_density_of_valence_states_at_300_K_per_cm3": 4.4e+19, "valence_top_at": "zone-boundary point k = (0.5, 0.5, 0)", "distance_to_the_next_valence_band_eV": 0.48}, "structure": {"cell": {"a": 6.63, "b": 8.956, "c": 6.949, "beta": 90.74}, "sites": [["Na", "1a", 0, 0, 0], ["Sr", "2l", 0.5, 0.2442, 0.5], ["Sb", "1b", 0, 0.5, 0], ["Br", "2m", 0.2478, 0, 0.3382], ["Br", "2n", 0.2353, 0.5, 0.3441], ["Br", "4o", 0.2385, 0.267, 0.8582]], "relaxed_in": "r²SCAN+rVV10", "starting_structure": "a calculated one from the Alexandria database"}, "ground_state": {"method": "r²SCAN+rVV10", "program": "dft", "energy_above_hull_meV_per_atom": 61, "magnetic_order": "none"}, "notes_on_the_results": {"notes": ["Electrons, whose edge lies at the zone-boundary point k = (0.5, 0.5, 0): 0.34 mₑ along [101], 6.16 at 2° from [10−1] and 100 along b, with a harmonic mean of 0.96. Their density-of-states mass, with all bands and valleys, is 2.72 mₑ. At the edge's own wavevector, the next band lies 0.68 eV higher. Among the states within 0.1 eV of the edge, that vertical distance falls to about 0.24 eV."]}, "run_times": {"this_property": ["r²SCAN+rVV10 single point with band energies, 5 runs (12 atoms, 24 k-points): from 9 s (bands at 48 k-points) to 20 s (bands at 262 k-points) on 16 vCPUs, summing to 76 s.", "BoltzTraP2, band interpolation and Boltzmann transport (12 atoms, 3 bands, 540 irreducible k-points): 4 s on 4 vCPUs (Intel Xeon).", "Together these used 21 vCPU-minutes."]}}